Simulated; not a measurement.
{"formula": "Mg2Ag8In", "space_group": "Imm2", "property": "optical response and colour of a metal", "method": {"name": "r²SCAN", "program": "dft", "known_error": "In our tests on 21 metals, its reflectance near 633 nm missed the measured one by 4 percentage points in the median, but by 19 to 28 in copper, TiN and AuAl₂, and in an earlier test by 38 in VN."}, "notes": ["The spectrum is that of independent particles, without local fields or spin–orbit coupling. The free electrons' damping isn't calculated, but taken as 0.1 eV. The transitions between bands are smeared by 0.1 eV, and their lifetimes, which would smooth peaks and dips, are left out.", "A reflectance is a flat surface's at normal incidence, and the colour is that of its mirror reflection in daylight. They and ε are means over polarisations. The film is free-standing and has that mean ε, and the sunlight is AM1.5G. The sphere is far smaller than the wavelength, and a value for a range is a mean over photon energy.", "r²SCAN puts the filled d bands of Ag too high, so any transitions from them begin too low, in a true metal by some tenths of an eV.", "The lowest plasmon is taken as the first energy at which ε₁ rises through zero with an ε₂ under 2, or under 5 if that zero is sharp. The strongest peak of energy loss can lie far higher."], "values": {"unscreened_plasma_energy_of_free_electrons_eV": 6.87, "polarisation_of_plasmon_and_onset": "none, as they are those of the mean ε", "lowest_plasmon_eV": 7.33, "interband_onset_eV": null, "reflectance_percent": {"450 nm": 67, "550 nm": 85, "633 nm": 88, "650 nm": 88}, "permittivity_at_633_nm": {"ε1": -20, "ε2": 6.3}, "interband_ε2": {"0.5 eV": 99, "0.75 eV": 42, "1 eV": 41, "1.25 eV": 25, "1.5 eV": 14, "2 eV": 5.3, "3 eV": 5.7, "5 eV": 3.2}, "plasmonic_quality_−ε1/ε2_at_633_nm": 3.1, "colour_CIELAB": {"L*": 93, "a*": -2, "b*": 13, "C*": 13}, "sunlight_absorbed_by_an_opaque_piece_percent": 16, "daylight_through_a_10_nm_film_percent": 42, "width_of_hyperbolic_range_eV": 0.0, "absorption_of_a_small_sphere_in_water_um2_per_um3": {"400 to 700 nm": 24, "700 to 1350 nm": 1.6}, "mean_interband_ε2_from_800_to_2500_nm": 39}, "structure": {"cell": {"a": 4.44, "b": 12.622, "c": 7.242}, "sites": [["Mg", "4d", 0, 0.35, 0], ["Ag", "2a", 0, 0, 0.4954], ["Ag", "2b", 0, 0.5, 0.281], ["Ag", "4d", 0, 0.1539, 0.7833], ["Ag", "4d", 0, 0.1961, 0.2858], ["Ag", "4d", 0, 0.3462, 0.5645], ["In", "2a", 0, 0, 0.0882]], "relaxed_in": "r²SCAN", "starting_structure": "a calculated one from the Alexandria database"}, "ground_state": {"method": "r²SCAN", "program": "dft", "energy_above_hull_meV_per_atom": 43, "magnetic_order": "none"}, "notes_on_the_results": {"notes": ["With the transitions between bands, the lowest plasmon lies at 7.33 eV, where the mean ε₁ rises through zero and ε₂, with the free electrons' part, is 1.8. By axis, the lowest plasmons are: 7.25 eV along a, 7.31 eV along b and 7.45 eV along c.", "Up to 8 eV, the mean ε₂ of the transitions between bands has a local peak of 5.7 at 3.0 eV. It is already over 1 at 0.3 eV, the lowest energy that is looked at, so no onset is given. A clear window, in which it stays under 1 just above the plasmon, is looked for only where the plasmon lies under 5 eV.", "At 633 nm, depending on the polarisation, it reflects 89% along a, 90% along b and 85% along c, a contrast of 5 points.", "The absorption of a small sphere of it in water has no strong, clear peak between 0.5 and 5 eV, but rises to 127 μm² per μm³ by 5 eV. The sphere's plasmon needs ε₁ near −3.5 and a small ε₂.", "From 7.25 eV to 7.44 eV, ε₁ is negative for one polarisation and positive for another. But to count as hyperbolic it has to be larger in size than ε₂ in both, and no such range is 0.05 eV wide. Within that stretch it comes nearest at 7.35 eV, where ε is 0.07 + 1.8i along a, 0.03 + 1.8i along b and −0.06 + 1.7i along c."]}, "run_times": {"this_property": ["r²SCAN single point with independent-particle optics (11 atoms, 300 k-points, 150-point k-mesh for the optics, 156 bands, k·p interpolation between the k-points): 3.4 min on 4 vCPUs (Intel Xeon)."]}}